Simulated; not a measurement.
{"formula": "HfCoP", "space_group": "Pnma", "property": "plasma frequency and Fermi velocity", "method": {"name": "r²SCAN", "program": "The DFT code and BoltzTraP2 26.3.1", "known_error": "In our tests on 28 metals, its plasma frequencies missed the measured ones by 13% in the median and were mostly too high, most of all in the magnets Fe and FeSn, at 1.7 and 2.6 times the measured."}, "notes": ["BoltzTraP2 interpolated the bands from 3960 irreducible k-points. The sums over the Fermi surface are at 300 K, without spin–orbit coupling. The plasma frequency is Drude's, unscreened. All electrons are taken to have one mean free path λ, which isn't calculated. Correlations that make electrons heavier are left out."], "caution": "Some of these results are doubtful; see the notes after them.", "structure": {"cell": {"a": 6.241, "b": 3.652, "c": 7.049}, "sites": [["Hf", "4c", 0.0199, 0.25, 0.1832], ["Co", "4c", 0.1382, 0.25, 0.5619], ["P", "4c", 0.273, 0.25, 0.8855]], "relaxed_in": "r²SCAN", "starting_structure": "a calculated one from the Materials Project"}, "values": {"plasma_frequency_eV": 0.95, "rms_fermi_velocity_1e5_m_per_s": 2.47, "resistivity_times_mean_free_path_1e-16_ohm_m2": 149, "lowest_plasma_frequency_eV": 0.79, "highest_plasma_frequency_eV": 1.11, "resistivity_times_mean_free_path_along_best_axis_1e-16_ohm_m2": 107, "resistivity_times_mean_free_path_along_worst_axis_1e-16_ohm_m2": 207}, "ground_state": {"method": "r²SCAN", "program": "dft", "energy_above_hull_meV_per_atom": 0, "magnetic_order": "none"}, "notes_on_the_results": {"notes": ["The plasma frequency is 1.11 eV along b, 0.91 along c and 0.79 along a, with a root mean square of 0.95.", "The resistivity times λ is 107 × 10⁻¹⁶ Ω m² along b, 167 along c and 207 along a, with a harmonic mean of 149.", "In this method it has few carriers, whose number rests on a slight overlap of the bands, so these figures are only rough."]}, "run_times": {"this_property": ["r²SCAN single point with band energies, 12 runs (12 atoms, 280 k-points): from 11 s (bands at 90 k-points) to 41 s (bands at 1,320 k-points) on 16 vCPUs (AMD EPYC), summing to 4.3 min.", "BoltzTraP2, band interpolation and Boltzmann transport, 4 runs (12 atoms, 6 bands): from 4 s (90 irreducible k-points) to 16 s (1,456 irreducible k-points) on 4 vCPUs (AMD EPYC), summing to 30 s.", "BoltzTraP2, band interpolation and Boltzmann transport (12 atoms, 6 bands, 3,960 irreducible k-points): 2.1 min on 32 vCPUs (AMD EPYC).", "Together these used 2.3 vCPU-hours."]}}